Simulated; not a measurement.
{"title": "Infrared bands before and after a step. First ligand exchange, on α-cristobalite SiO₂(101) with 2.4 OSiMe₃ and 2.4 OH per nm²: HfCl₄ binds at O–H and loses Cl as HCl", "sort": "first ligand exchange", "process": "Steps of this sort occur in a precursor's half-cycle of atomic layer deposition. These molecules and this surface are one of many combinations that were calculated for comparison, and need not be a working process.", "equation": "O–H* + HfCl₄ → O–HfCl₃* + HCl", "notation": "A star marks what is bound to the surface.", "surface": "α-cristobalite SiO₂(101) with 2.4 OSiMe₃ and 2.4 OH per nm²", "molecules": ["HfCl₄, hafnium tetrachloride", "HCl, hydrogen chloride"], "series": [{"series": "on several surfaces: HfCl₄ binds at X–H and loses Cl as HCl", "what_changes": "the surface", "here": "α-cristobalite SiO₂(101) with 2.4 OSiMe₃ and 2.4 OH per nm²"}, {"series": "on α-cristobalite SiO₂(101) with 2.4 OSiMe₃ and 2.4 OH per nm²: HfL₄ binds at O–H and loses L as HL", "what_changes": "the ligand L", "here": "Cl"}], "method": {"structures": "The slab was cut from the bulk crystal, with two sheets of tetrahedra. Its lowest layers are held at the bulk's places, and their cut bonds are capped with H. Its top was annealed with the learned potential PET-MAD-S 1.6, and r²SCAN+rVV10 then chose among several forms. SiMe₃ took the place of H in half of the silanols. The cell has r²SCAN+rVV10's own lattice constants. The groups are crowded, and this is one of several ways to place them. A learned potential (or in a few steps a rule) proposed the step's product, and r²SCAN+rVV10 in our DFT code relaxed it and the surface before the step. Lower forms may exist. The periodic cell is 12.86 by 12.86 Å at 99°, with about 10 Å of vacuum along z. For this record each method relaxed all but the 40 held atoms again, in that same cell, by our quasi-Newton optimiser on VASP's forces, to 0.015 eV/Å unless a doubt says otherwise.", "dft": "Plane-wave PAW DFT in VASP 6.6.1, with a cutoff of 520 eV, the Γ point alone, Gaussian smearing of 0.01 eV, a dipole correction, and no spin unless a note says so. A value is r²SCAN+rVV10's unless it names another method.", "vibrations": "Each method's force constants are from central differences of its forces, at ±0.03 Å, or ±0.015 Å for an H on C, N, O, F or another H. Only the atoms whose positions are listed move: the added and the reacting groups, some other groups whose bond to H the step stretches, shortens or turns, and some of the atoms that hold them. The others are held in place, and atoms that a translation of the slab relates share their constants.", "bands": "A band gathers nearby modes with one assignment, and gives their summed intensity and their mean wavenumber, weighted by the intensities of r²SCAN+rVV10's modes. Another method's modes, and those with every moving H replaced by D, are matched by overlap, and left out where that is poor. Modes under 300 cm⁻¹ aren't given, nor the slab's own, nor most that are dark because like groups move out of phase. A band's coupling is the kinetic energy that the held neighbours would have as free masses, as a share of its own. It's stated from 4%, where the band is less sure, and the band is left out from 8%, or from 30% for a ligand's own motion. Some that are given still lie among the slab's own phonons, and would mix with them.", "assignments": "Our code makes the assignments, by each bond's share of the potential energy and the bends' kinetic energies. Shares are rough for bends, and for bonds in a ring or a bridge, so a name with a share under half is unsure too. “On” lists a group's bonded neighbours, and a dash says nothing of a bond's order. Symmetric and antisymmetric compare a bridge's bonds to like atoms, and otherwise the like bonds of the atom that is named first. A skeletal bend changes the directions of the named atom's bonds to heavy atoms. Its share is scaled down above 1100 cm⁻¹, where such motion is mostly recoil. A group is called hydrogen-bonded if its H points towards a C, N, O or F within 2.2 Å, and weakly so within 2.6 Å. Those limits are 2.3 and 2.9 Å for a heavier chalcogen or halogen, and 1.8 and 2.05 Å for a hydride. A force constant is the Cartesian one between the bond's two atoms, along the bond, and not a valence one.", "intensities": "An intensity is the usual double-harmonic one, per mole of cells, for only the named directions of the field. The normal one is from the slope of the whole cell's dipole, so it includes the slab's screening, and is that for a field in the vacuum. That slope is found from the forces in fields of ±0.1 V/Å in PBEsol, and otherwise from the displacements. The in-plane one sums both directions, from PBEsol's Born charges by perturbation theory, with no dipole correction. These are rough on so few k-points, and what their sum misses zero by is taken off the slab's own heavy atoms. ", "anharmonicity": "“With anharmonicity” is an estimate for stretches of H, which takes each bond as a Morse oscillator whose exponent is from DFT's forces at ±0.06 Å, with one exponent for all of a carbon's H. It's rough for hydrogen-bonded groups."}, "known_errors": ["Against 27 measured bands of groups on oxides and nitrides, mostly as powders or films, r²SCAN+rVV10's wavenumbers (with anharmonicity for stretches of H, and otherwise harmonic) are a median 1.5% off, or 27 cm⁻¹, with 11 too high. 25 are within 6%, and the worst is 9% off. Of 24 differences of 20 cm⁻¹ or more between like bands, 19 have the right sign, and their median error is 60%. 2 more measured bands couldn't be matched with a calculated one. 1 hadn't finished, and couldn't turn the verdict. That missed our marks, which were a median of 2.5%, nine in ten within 6%, four signs in five, and differences to 50%.", "Intensities weren't checked on surfaces. In 21 measured bands of 8 small gases, r²SCAN+rVV10's are a median 18% off, and lie between 0.7 and 1.6 times the measured ones, which are themselves unsure by 10 to 20%.", "The former's intensities of over 10 km/mol changed by a median of under 1% (at most 87%).", "The former's intensities of over 10 km/mol changed by a median 3% (at most 25%).", "Wavenumbers are unscaled, and are for this one structure at rest, with its periodic images moving in phase. Overtones, Fermi resonances, line widths, temperature, other conformers and sites, and coupling to groups that are held are all left out."], "before_the_step": {"moving_atoms": "Si₄C₃H₁₁O₂", "modes_given": "31 of 60", "bands": [{"assignment": "O–H stretch of OH on Si", "at": "O98 O100", "modes": 2, "harmonic_per_cm": {"r²SCAN+rVV10": 3793, "rev-vdW-DF2": 3658, "PBEsol": 3686}, "range_per_cm": [3788, 3801], "with_anharmonicity_per_cm": 3605, "harmonic_with_D_per_cm": 2762, "bond_Å": {"r²SCAN+rVV10": 0.963, "rev-vdW-DF2": 0.974, "PBEsol": 0.974}, "force_constant_eV_per_Å2": 49.4}, {"assignment": "antisymmetric C–H stretch of CH₃ on Si", "at": "C107 C153 C157", "modes": 6, "harmonic_per_cm": {"r²SCAN+rVV10": 3107, "rev-vdW-DF2": 3021, "PBEsol": 3043}, "range_per_cm": [3094, 3121], "by_field_per_cm": {"normal": 3100, "in_plane": 3110}, "with_anharmonicity_per_cm": 2980, "harmonic_with_D_per_cm": 2297, "normal_intensity_km_per_mol": {"r²SCAN+rVV10": 10, "rev-vdW-DF2": 8.3, "PBEsol": 4.3}, "in_plane_intensity_km_per_mol": {"PBEsol": 26}, "bond_Å": {"r²SCAN+rVV10": 1.093, "rev-vdW-DF2": 1.102, "PBEsol": 1.103}, "force_constant_eV_per_Å2": 30.2}, {"assignment": "symmetric C–H stretch of CH₃ on Si", "at": "C107 C153 C157", "modes": 3, "harmonic_per_cm": {"r²SCAN+rVV10": 3018, "rev-vdW-DF2": 2937, "PBEsol": 2951}, "with_anharmonicity_per_cm": 2891, "harmonic_with_D_per_cm": 2169, "normal_intensity_km_per_mol": {"r²SCAN+rVV10": 4.1, "rev-vdW-DF2": 4.8, "PBEsol": 4.3}, "in_plane_intensity_km_per_mol": {"PBEsol": 6.8}, "bond_Å": {"r²SCAN+rVV10": 1.094, "rev-vdW-DF2": 1.103, "PBEsol": 1.103}, "force_constant_eV_per_Å2": 30.1}, {"assignment": "antisymmetric deformation of CH₃ on Si", "at": "C107 C153 C157", "modes": 6, "harmonic_per_cm": {"r²SCAN+rVV10": 1446, "rev-vdW-DF2": 1408, "PBEsol": 1382}, "range_per_cm": [1433, 1455], "harmonic_with_D_per_cm": 1044, "normal_intensity_km_per_mol": {"r²SCAN+rVV10": 4.4, "rev-vdW-DF2": 4.0, "PBEsol": 4.9}, "in_plane_intensity_km_per_mol": {"PBEsol": 27}}, {"assignment": "umbrella of CH₃ on Si", "at": "C107 C153 C157", "modes": 3, "harmonic_per_cm": {"r²SCAN+rVV10": 1268, "rev-vdW-DF2": 1239, "PBEsol": 1211}, "range_per_cm": [1266, 1272], "harmonic_with_D_per_cm": 1007, "normal_intensity_km_per_mol": {"r²SCAN+rVV10": 1.7, "rev-vdW-DF2": 1.3, "PBEsol": 2.1}, "in_plane_intensity_km_per_mol": {"PBEsol": 150}}, {"assignment": "Si–O stretch of OH on Si", "at": "O98 O100", "share_percent": 77, "mixed_with": "motion of the slab's own bonds (19%)", "modes": 2, "harmonic_per_cm": {"r²SCAN+rVV10": 956, "rev-vdW-DF2": 929, "PBEsol": 939}, "harmonic_with_D_per_cm": 934, "bond_Å": {"r²SCAN+rVV10": 1.623, "rev-vdW-DF2": 1.636, "PBEsol": 1.631}, "force_constant_eV_per_Å2": 27.6}, {"assignment": "bend of OH on Si", "at": "O98 O100", "share_percent": 56, "mixed_with": "rock of CH₃ on Si (15%)", "modes": 2, "harmonic_per_cm": {"r²SCAN+rVV10": 867, "rev-vdW-DF2": 850, "PBEsol": 846}, "range_per_cm": [862, 867]}, {"assignment": "rock of CH₃ on Si", "at": "C107 C153 C157", "share_percent": 73, "mixed_with": "motion of the slab's own bonds (13%)", "coupling_percent": 5, "modes": 4, "harmonic_per_cm": {"r²SCAN+rVV10": 817, "rev-vdW-DF2": 800, "PBEsol": 790}, "range_per_cm": [786, 850], "harmonic_with_D_per_cm": 692}, {"assignment": "antisymmetric Si–C stretch of CH₃ on Si", "at": "C153 C157", "share_percent": 49, "mixed_with": "rock of CH₃ on Si (33%); motion of the slab's own bonds (16%)", "coupling_percent": 4, "modes": 1, "harmonic_per_cm": {"r²SCAN+rVV10": 793, "rev-vdW-DF2": 776, "PBEsol": 777}, "harmonic_with_D_per_cm": 712, "bond_Å": {"r²SCAN+rVV10": 1.859, "rev-vdW-DF2": 1.869, "PBEsol": 1.863}, "force_constant_eV_per_Å2": 15.2}, {"assignment": "rock of CH₃ on Si", "at": "C153 C157", "coupling_percent": 4, "modes": 1, "harmonic_per_cm": {"r²SCAN+rVV10": 737, "rev-vdW-DF2": 729, "PBEsol": 713}, "harmonic_with_D_per_cm": 569, "normal_intensity_km_per_mol": {"r²SCAN+rVV10": 0.7, "rev-vdW-DF2": 0.5, "PBEsol": 0.2}, "in_plane_intensity_km_per_mol": {"PBEsol": 0.9}}, {"assignment": "rock of CH₃ on Si", "at": "C153 C157", "share_percent": 54, "mixed_with": "Si–C stretch of CH₃ on Si (39%)", "modes": 1, "harmonic_per_cm": {"r²SCAN+rVV10": 695, "rev-vdW-DF2": 683, "PBEsol": 672}, "harmonic_with_D_per_cm": 544, "normal_intensity_km_per_mol": {"r²SCAN+rVV10": 0.2, "rev-vdW-DF2": 0.0, "PBEsol": 0.8}}], "strongest_left_out_for_their_coupling": ["torsion of OH on Si", "Si–C stretch of CH₃ on Si"], "agreement": "rev-vdW-DF2's wavenumbers lie a mean 2.3% below r²SCAN+rVV10's, and it agrees on the order of 15 of 15 pairs of bands 20 to 200 cm⁻¹ apart. PBEsol's wavenumbers lie a mean 2.9% below r²SCAN+rVV10's, and it agrees on the order of 15 of 15 pairs of bands 20 to 200 cm⁻¹ apart.", "positions_Å": "Si74 1.39 10.42 11.05; Si76 -2.36 13.57 11.04; O98 1.43 11.06 12.55; O100 -2.46 14.18 12.55; H102 1.08 11.95 12.67; H104 -2.84 15.06 12.66; Si106 5.45 12.62 14.50; C107 7.27 12.64 14.88; H108 7.84 13.03 14.03; H109 7.47 13.30 15.74; H110 7.67 11.65 15.13; Si148 1.13 15.36 14.61; C153 2.16 16.92 14.65; H154 1.83 17.65 13.91; H155 2.12 17.41 15.63; H156 3.20 16.68 14.44; C157 -0.68 15.63 14.88; H158 -0.87 16.03 15.88; H159 -1.12 16.32 14.15; H160 -1.21 14.68 14.80"}, "after_the_step": {"moving_atoms": "HfSi₄C₃H₁₀O₂Cl₃", "modes_given": "31 of 69", "bands": [{"assignment": "O–H stretch of weakly hydrogen-bonded OH on Si", "at": "O98", "modes": 1, "harmonic_per_cm": {"r²SCAN+rVV10": 3804, "rev-vdW-DF2": 3673, "PBEsol": 3695}, "with_anharmonicity_per_cm": 3615, "harmonic_with_D_per_cm": 2771, "bond_Å": {"r²SCAN+rVV10": 0.962, "rev-vdW-DF2": 0.973, "PBEsol": 0.972}, "force_constant_eV_per_Å2": 49.6, "hydrogen_bond": "2.80 Å from H to Cl"}, {"assignment": "antisymmetric C–H stretch of CH₃ on Si", "at": "C107 C153 C157", "modes": 5, "harmonic_per_cm": {"r²SCAN+rVV10": 3109, "rev-vdW-DF2": 3027, "PBEsol": 3048}, "range_per_cm": [3095, 3132], "with_anharmonicity_per_cm": 2983, "harmonic_with_D_per_cm": 2298, "normal_intensity_km_per_mol": {"r²SCAN+rVV10": 1.9, "rev-vdW-DF2": 1.5, "PBEsol": 0.5}, "in_plane_intensity_km_per_mol": {"PBEsol": 22}, "bond_Å": {"r²SCAN+rVV10": 1.093, "rev-vdW-DF2": 1.101, "PBEsol": 1.102}, "force_constant_eV_per_Å2": 30.4}, {"assignment": "C–H stretch of CH₃ on Si", "at": "C157", "modes": 1, "harmonic_per_cm": {"r²SCAN+rVV10": 3087, "rev-vdW-DF2": 3005, "PBEsol": 3014}, "with_anharmonicity_per_cm": 2962, "harmonic_with_D_per_cm": 2271, "normal_intensity_km_per_mol": {"r²SCAN+rVV10": 0.6, "rev-vdW-DF2": 0.8, "PBEsol": 0.7}, "in_plane_intensity_km_per_mol": {"PBEsol": 5.8}, "bond_Å": {"r²SCAN+rVV10": 1.093, "rev-vdW-DF2": 1.102, "PBEsol": 1.104}, "force_constant_eV_per_Å2": 30.3}, {"assignment": "symmetric C–H stretch of CH₃ on Si", "at": "C107 C153", "modes": 2, "harmonic_per_cm": {"r²SCAN+rVV10": 3017, "rev-vdW-DF2": 2941, "PBEsol": 2954}, "range_per_cm": [3016, 3021], "with_anharmonicity_per_cm": 2891, "harmonic_with_D_per_cm": 2169, "normal_intensity_km_per_mol": {"r²SCAN+rVV10": 3.2, "rev-vdW-DF2": 3.2, "PBEsol": 2.7}, "in_plane_intensity_km_per_mol": {"PBEsol": 5.5}, "bond_Å": {"r²SCAN+rVV10": 1.094, "rev-vdW-DF2": 1.102, "PBEsol": 1.103}, "force_constant_eV_per_Å2": 30.1}, {"assignment": "symmetric C–H stretch of CH₃ on Si", "at": "C157", "modes": 1, "harmonic_per_cm": {"r²SCAN+rVV10": 2964, "rev-vdW-DF2": 2893, "PBEsol": 2874}, "with_anharmonicity_per_cm": 2838, "harmonic_with_D_per_cm": 2135, "normal_intensity_km_per_mol": {"r²SCAN+rVV10": 0.3, "rev-vdW-DF2": 0.2, "PBEsol": 0.1}, "in_plane_intensity_km_per_mol": {"PBEsol": 58}, "bond_Å": {"r²SCAN+rVV10": 1.1, "rev-vdW-DF2": 1.108, "PBEsol": 1.112}, "force_constant_eV_per_Å2": 28.3}, {"assignment": "antisymmetric deformation of CH₃ on Si", "at": "C107 C153 C157", "modes": 6, "harmonic_per_cm": {"r²SCAN+rVV10": 1442, "rev-vdW-DF2": 1404, "PBEsol": 1375}, "range_per_cm": [1435, 1450], "harmonic_with_D_per_cm": 1041, "normal_intensity_km_per_mol": {"r²SCAN+rVV10": 4.7, "rev-vdW-DF2": 4.4, "PBEsol": 5.4}, "in_plane_intensity_km_per_mol": {"PBEsol": 61}}, {"assignment": "umbrella of CH₃ on Si", "at": "C107 C153", "modes": 2, "harmonic_per_cm": {"r²SCAN+rVV10": 1268, "rev-vdW-DF2": 1240, "PBEsol": 1212}, "harmonic_with_D_per_cm": 1006, "normal_intensity_km_per_mol": {"r²SCAN+rVV10": 13, "rev-vdW-DF2": 11, "PBEsol": 13}, "in_plane_intensity_km_per_mol": {"PBEsol": 56}}, {"assignment": "umbrella of CH₃ on Si", "at": "C157", "modes": 1, "harmonic_per_cm": {"r²SCAN+rVV10": 1221, "rev-vdW-DF2": 1196, "PBEsol": 1151}, "harmonic_with_D_per_cm": 968, "normal_intensity_km_per_mol": {"r²SCAN+rVV10": 0.9, "rev-vdW-DF2": 0.7, "PBEsol": 1.0}, "in_plane_intensity_km_per_mol": {"PBEsol": 59}}, {"assignment": "Si–O stretch of O on Hf and Si", "at": "O100", "share_percent": 72, "mixed_with": "Hf–O stretch of O on Hf and Si (24%)", "modes": 1, "harmonic_per_cm": {"r²SCAN+rVV10": 977, "rev-vdW-DF2": 944, "PBEsol": 961}, "harmonic_with_D_per_cm": 979, "bond_Å": {"r²SCAN+rVV10": 1.631, "rev-vdW-DF2": 1.644, "PBEsol": 1.639}, "force_constant_eV_per_Å2": 22.5}, {"assignment": "Si–O stretch of OH on Si", "at": "O98", "modes": 1, "harmonic_per_cm": {"r²SCAN+rVV10": 963, "rev-vdW-DF2": 933, "PBEsol": 945}, "harmonic_with_D_per_cm": 943, "bond_Å": {"r²SCAN+rVV10": 1.618, "rev-vdW-DF2": 1.632, "PBEsol": 1.626}, "force_constant_eV_per_Å2": 28.3}, {"assignment": "rock of CH₃ on Si", "at": "C157", "modes": 1, "harmonic_per_cm": {"r²SCAN+rVV10": 891, "rev-vdW-DF2": 870, "PBEsol": 879}, "harmonic_with_D_per_cm": 736}, {"assignment": "rock of CH₃ on Si", "at": "C107 C153 C157", "share_percent": 67, "mixed_with": "antisymmetric Si–C stretch of CH₃ on Si (14%); motion of the slab's own bonds (12%)", "coupling_percent": 6, "modes": 5, "harmonic_per_cm": {"r²SCAN+rVV10": 795, "rev-vdW-DF2": 780, "PBEsol": 769}, "range_per_cm": [757, 829], "by_field_per_cm": {"normal": 826, "in_plane": 793}, "harmonic_with_D_per_cm": 679}, {"assignment": "rock of CH₃ on Si", "at": "C153 C157", "share_percent": 61, "mixed_with": "antisymmetric Si–C stretch of CH₃ on Si (31%)", "modes": 1, "harmonic_per_cm": {"r²SCAN+rVV10": 706, "rev-vdW-DF2": 693, "PBEsol": 688}, "harmonic_with_D_per_cm": 554, "normal_intensity_km_per_mol": {"r²SCAN+rVV10": 0.1, "rev-vdW-DF2": 0.1, "PBEsol": 0.0}}, {"assignment": "Si–C stretch of CH₃ on Si", "at": "C153 C157", "share_percent": 78, "coupling_percent": 7, "modes": 1, "harmonic_per_cm": {"r²SCAN+rVV10": 670, "rev-vdW-DF2": 654, "PBEsol": 653}, "normal_intensity_km_per_mol": {"r²SCAN+rVV10": 0.1, "rev-vdW-DF2": 0.0, "PBEsol": 0.1}, "bond_Å": {"r²SCAN+rVV10": 1.866, "rev-vdW-DF2": 1.875, "PBEsol": 1.872}, "force_constant_eV_per_Å2": 14.5}, {"assignment": "Hf–Cl stretch of Cl on Hf", "at": "Cl163 Cl165", "coupling_percent": 13, "modes": 2, "harmonic_per_cm": {"r²SCAN+rVV10": 385, "rev-vdW-DF2": 377, "PBEsol": 380}, "range_per_cm": [370, 393], "harmonic_with_D_per_cm": 385, "normal_intensity_km_per_mol": {"r²SCAN+rVV10": 1.0, "rev-vdW-DF2": 1.9, "PBEsol": 2.4}, "bond_Å": {"r²SCAN+rVV10": 2.322, "rev-vdW-DF2": 2.328, "PBEsol": 2.317}, "force_constant_eV_per_Å2": 14.5}], "strongest_left_out_for_their_coupling": ["antisymmetric Hf–Cl stretch of Cl on Hf", "Si–C stretch of CH₃ on Si", "bend of OH on Si", "skeletal bend at Hf on three Cl and O", "Hf–O stretch of O on Hf and Si"], "agreement": "rev-vdW-DF2's wavenumbers lie a mean 2.5% below r²SCAN+rVV10's, and it agrees on the order of 17 of 17 pairs of bands 20 to 200 cm⁻¹ apart. PBEsol's wavenumbers lie a mean 2.8% below r²SCAN+rVV10's, and it agrees on the order of 17 of 17 pairs of bands 20 to 200 cm⁻¹ apart.", "positions_Å": "Si74 1.41 10.37 11.01; Si76 -2.29 13.54 11.03; O98 1.41 10.94 12.53; O100 -2.37 14.13 12.55; H102 0.83 11.66 12.78; Si106 -8.09 12.68 14.49; C107 -7.03 12.28 15.97; H108 -5.97 12.17 15.74; H109 -7.14 13.11 16.68; H110 -7.37 11.37 16.47; Si148 1.19 15.92 14.45; C153 1.85 17.58 13.95; H154 1.27 18.06 13.15; H155 1.90 18.28 14.79; H156 2.88 17.45 13.59; C157 -0.65 15.83 14.81; H158 -0.97 16.45 15.64; H159 -1.27 16.05 13.94; H160 -0.77 14.79 15.15; Hf161 -2.62 13.37 14.29; Cl163 -0.75 12.17 15.03; Cl164 -3.83 14.67 15.80; Cl165 -4.10 11.68 13.77"}, "difference_spectrum": {"about": "r²SCAN+rVV10's harmonic spectrum of the moving groups alone, after the step less before, for a field along the normal, with Gaussian lines 20 cm⁻¹ wide at half height. These are its largest peaks above 1040 cm⁻¹ that come from the bands given, each as the km/mol of one line of the same height. A band that only shifts makes a loss beside a gain, though one of the two can be too low or too weak to be listed. Gases aren't included. Nor are any groups that were held, whose intensities can change by as much or more, as an adsorbate screens or turns them.", "peaks": [{"per_cm": 3806, "mostly": "O–H stretch of weakly hydrogen-bonded OH on Si"}, {"per_cm": 3786, "mostly": "O–H stretch of OH on Si"}, {"per_cm": 3098, "loss": 8.1, "mostly": "antisymmetric C–H stretch of CH₃ on Si"}, {"per_cm": 3022, "loss": 1.3, "mostly": "symmetric C–H stretch of CH₃ on Si"}, {"per_cm": 1266, "mostly": "umbrella of CH₃ on Si"}], "held_groups": "By PBEsol's forces in fields of ±0.1 V/Å, and with each bond as a local mode, the held bonds' stretches' summed normal intensity goes from 20 to 18 km/mol for 27 C–H and from 22 to 11 km/mol for 2 O–H."}, "run_times": ["r²SCAN+rVV10 relaxation in VASP, after a rough warm-up in PBEsol, 2 runs (160 to 163 atoms): 804 to 847 s each on 32 vCPUs (AMD EPYC).", "r²SCAN+rVV10 force constants and dipole derivatives by finite differences in VASP, after a rough warm-up in PBEsol, 18 runs (160 to 163 atoms): 1,406 to 7,714 s each on 32 vCPUs (AMD EPYC, Intel Xeon).", "rev-vdW-DF2 relaxation in VASP, after a rough warm-up in PBEsol, 2 runs (160 to 163 atoms): 1,948 to 2,440 s each on 16 vCPUs (AMD EPYC).", "rev-vdW-DF2 force constants and dipole derivatives by finite differences in VASP, after a rough warm-up in PBEsol, 16 runs (160 to 163 atoms): 1,037 to 7,405 s each on 16 vCPUs (AMD EPYC, Intel Xeon).", "PBEsol relaxation in VASP, after a rough warm-up in PBEsol, 2 runs (160 to 163 atoms): 1,047 to 1,788 s each on 16 vCPUs (AMD EPYC).", "PBEsol force constants and dipole derivatives by finite differences in VASP, after a rough warm-up in PBEsol, 16 runs (160 to 163 atoms): 568 to 4,469 s each on 16 vCPUs (AMD EPYC, Intel Xeon).", "PBEsol Born charges by perturbation theory in VASP, after a rough warm-up in PBEsol, 2 runs (160 to 163 atoms): 3,870 to 7,158 s each on 16 vCPUs (AMD EPYC).", "PBEsol forces in two fields along the normal in VASP, after a rough warm-up in PBEsol, 2 runs (160 to 163 atoms): 492 to 644 s each on 16 vCPUs (AMD EPYC)."]}